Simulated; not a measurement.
{"formula": "BaZr4(PO4)6", "space_group": "R-3", "property": "core-level shift in X-ray photoemission", "of": {"line": "Zr 3d", "reference": "zirconium, in space group 194"}, "method": {"name": "r²SCAN without spin–orbit coupling, with a core electron taken out of one atom in a supercell of 35 atoms, and the valence electrons relaxed (ΔSCF). Our own script subtracts the reference crystal's result", "program": "VASP 6.6.1, with our DFT code and pydefect 0.10.1 for a charged supercell's images", "known_error": "In our tests on 16 lines of oxides with a gap, 11 shifts were 0.4 to 1.5 eV above the measured ones, by 1.1 on average, and the others, which were Ti's and those of the narrow-gap Bi₂O₂Se, were up to 0.8 below them."}, "notes": ["The hole leaves the supercell charged. The screening part includes a correction of +0.89 eV for its periodic images, with the electrons' permittivity of 2.9 to 3.0 that our DFT code gives in r²SCAN.", "Counted from the valence band's top, as the known error's measurements of such crystals are too, a shift tells as much of that top as of the atom's charge. Counted from the Fermi level, as most spectra are, the line would lie higher by up to that top's real distance from the conduction band. The top is r²SCAN's, whose error differs between kinds of state, so a small shift between two crystals with unlike tops may be the functional's.", "The sites of Zr are numbered as the structure lists them, and a value without a site is the mean over its atoms.", "A positive shift is a higher binding energy than the reference's. The initial-state part is from the level's depth in the ground state, and the screening part is positive where the hole is screened less well than in the reference. Satellites, vibrations and surfaces are left out.", "The level's depth is from the crystal's own cell, and the screening part from two runs of the supercell with the same settings, with the hole and without. There the hole's atom is a species of its own, and the others may have softer PAW files.", "The reference was calculated at its measured structure.", "The remaining notes are on the crystal's structure and ground state.", "The gap in r²SCAN is typically 20 to 30% too narrow, by our tests."], "structure": {"cell": {"a": 8.673, "c": 24.121}, "sites": [["Ba", "3a", 0, 0, 0], ["Zr", "6c", 0, 0, 0.1509], ["Zr", "6c", 0, 0, 0.3522], ["P", "18f", 0.0049, 0.2885, 0.7483], ["O", "18f", -0.0201, 0.1818, 0.8013], ["O", "18f", -0.0047, 0.8129, 0.9073], ["O", "18f", 0.0733, 0.223, 0.7002], ["O", "18f", 0.0573, 0.2194, 0.3989]], "relaxed_in": "r²SCAN", "starting_structure": "a measured one from the Crystallography Open Database"}, "values": {"binding_energy_from_the_valence_band_top_eV": 180.32, "binding_energy_shift_eV": 1.52, "initial_state_part_eV": -1.16, "screening_part_eV": 2.68, "binding_energy_from_the_valence_band_top_by_site_eV": {"Zr1": 180.38, "Zr2": 180.27}, "binding_energy_shift_by_site_eV": {"Zr1": 1.57, "Zr2": 1.47}, "initial_state_part_by_site_eV": {"Zr1": -1.11, "Zr2": -1.21}, "screening_part_by_site_eV": {"Zr1": 2.68, "Zr2": 2.68}, "counted_from": "the valence band's top", "reference_counted_from": "the Fermi level"}, "ground_state": {"method": "r²SCAN", "program": "our DFT code", "energy_above_hull_meV_per_atom": 0, "magnetic_order": "none"}, "run_times": {"this_property": ["Our DFT code, r²SCAN DFPT permittivity and Born charges with their ground state (35 atoms, 25 k-points, further k-points of its own for the field's response): 24 s on 16 vCPUs (AMD EPYC).", "pydefect, image-charge correction: 3 s on 4 vCPUs (AMD EPYC).", "Its runs, timed or not, include those on its reference."]}}